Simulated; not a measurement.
{"formula": "VTc2O8", "space_group": "C2/m", "property": "relaxed structure and formation energy", "method": {"name": "r²SCAN+rVV10", "program": "dft", "known_error": "On layered crystals in our tests, it missed measured formation enthalpies by 0.08 eV per atom and volumes by 1.9% on average. Its competing phases and elements may have used any of our builds. Put on one zero, their energies agreed within 0.13 meV per atom in nine of ten, but about one magnetic run in fifty ended in another state."}, "notes": ["A learned potential took the relaxation's first steps, and DFT finished it. No distortion of lower symmetry was looked for, except any that an order of spins or orbitals brings, so the crystal may be unstable against one.", "The hull is built from a list of measured and predicted phases of these elements, in the same method. Most of those were relaxed by a learned potential and then loosely by DFT, which in a few left the potential's cell as it was.", "In our tests the cohesive energies of 22 transition metals missed by 0.4 eV per atom on average, and a compound carries its elements' errors in proportion.", "The density takes Tc's mass number as 98.", "A label such as O1 counts that element's sites, in the structure's order.", "The formation energy is relative to bcc V, hcp Tc and O₂ molecules.", "Technetium has no stable isotope, so this crystal is radioactive.", "Its gap is called direct or indirect in the zone of the magnetic cell, which is twice as large as the crystal's primitive cell and folds its bands.", "Without a U, the gap in r²SCAN+rVV10 of a compound with moments on an open d shell can be several times too narrow.", "r²SCAN+rVV10 can choose the wrong magnetic order, or give one to a crystal that really has none."], "caution": "Some of these results are doubtful; see the notes after them.", "structure": {"cell": {"a": 9.691, "b": 5.607, "c": 5.876, "beta": 90.17}, "sites": [["V", "2a", 0, 0, 0], ["Tc", "4i", 0.3367, 0, 0.2902], ["O", "4i", 0.1735, 0, 0.1649], ["O", "4i", 0.325, 0, 0.5785], ["O", "8j", 0.0758, 0.2466, 0.8006]], "relaxed_in": "r²SCAN+rVV10", "before_relaxation": {"source": "a calculated one from the Alexandria database", "space_group": "P-3m1", "cell": {"a": 5.791, "c": 6.625}, "sites": [["V", "1a", 0, 0, 0], ["Tc", "2d", "1/3", "2/3", 0.2676], ["O", "2d", "1/3", "2/3", 0.5271], ["O", "6i", 0.1685, 0.8315, 0.1782]]}}, "values": {"formation_energy_eV_per_atom": -1.767, "energy_above_hull_meV_per_atom": 76, "cohesive_energy_eV_per_atom": 5.5, "band_gap_eV": 0.13, "gap_is_direct": false, "least_direct_gap_eV": 0.41, "density_g_per_cm3": 3.9, "volume_Å3_per_atom": 14.51, "magnetic_order": "antiferromagnetic", "kind_of_order_is_decided_in_this_method": true, "net_moment_μB_per_formula_unit": 0.0, "dimensions_of_bonding": 2, "is_polar": false, "nearest_neighbours_Å": {"Tc–O": 1.7, "V–O": 1.94}, "neighbours": {"V": "6 O (2 at 1.94 and 4 at 1.96 Å) [VO₆ octahedron]", "Tc": "4 O (1 at 1.70 and 3 at 1.74 Å) [TcO₄ tetrahedron]", "O1": "1 Tc at 1.74 Å and 1 V at 1.94 Å (Tc–O–V 175°)", "O2": "1 Tc at 1.70 Å", "O3": "1 Tc at 1.74 Å and 1 V at 1.96 Å (Tc–O–V 161°)"}, "shortest_distances_of_other_pairs_Å": {"V–Tc": 3.65}, "lowest_mixture_of_other_formulas": [{"formula": "Tc18O49", "space_group": "P2/m", "share_of_atoms": 0.653, "formation_energy_eV_per_atom": -1.538, "structure_is_by_analogy": true}, {"formula": "V2O5", "space_group": "P4/n", "share_of_atoms": 0.318, "formation_energy_eV_per_atom": -2.507, "structure_is_from": "our own calculations"}, {"formula": "Tc2O7", "space_group": "Pbca", "share_of_atoms": 0.029, "formation_energy_eV_per_atom": -1.387, "structure_is_from": "the Materials Project"}], "energy_above_that_mixture_meV_per_atom": 76}, "notes_on_the_results": {"notes": ["The crystal's relaxation began in space group P-3m1 with 11 atoms in the primitive cell, and didn't keep that symmetry.", "Through its 6 O, V shares corners with 6 Tc. Through its 4 O, Tc shares corners with 3 V.", "The strongest bonds, judged by their lengths, form layers, and the shortest contact between those is O–O at 3.08 Å.", "The V₂O₅ in the mixture lies 13 meV per atom below a measured form, which is in space group Pmmn (COD 2020756).", "Another structure of this formula, one from Alexandria in space group P-3m1, is level with the crystal, and has nearly the same volume.", "A non-collinear magnetic order, of which none was calculated, is likely to be lower."]}, "run_times": {"relaxation_and_ground_state": ["The learned potential PET-OMat, first guess at the structure, which DFT may not use (11 atoms): 8 s on 4 vCPUs (AMD EPYC).", "r²SCAN+rVV10 single point, 8 runs (11 atoms): from 8 s (180 k-points, light settings) to 16 s (180 k-points, spin-polarised, light settings) on 4 vCPUs (Intel Xeon), summing to 97 s.", "r²SCAN+rVV10 single point, 11 runs (22 atoms, spin-polarised, light settings): from 5 s to 10 s (both of those: 108 k-points) on 16 vCPUs (AMD EPYC), summing to 75 s.", "r²SCAN+rVV10 relaxation, 6 runs: from 6 s (11 atoms, 336 k-points, 8 steps) to 26 s (22 atoms, 60 k-points, spin-polarised, 9 steps) on 16 vCPUs (AMD EPYC), summing to 79 s.", "r²SCAN+rVV10 single point with band energies, 2 runs (22 atoms, 144 k-points, spin-polarised): 13 s (bands at 12 k-points) and 18 s (bands at 108 k-points) on 16 vCPUs (AMD EPYC).", "Together these used 56 vCPU-minutes."]}}